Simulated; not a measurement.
{"formula": "Cd2P2Se6", "space_group": "C2/m", "property": "spin–orbit splittings at the band edges", "method": {"name": "r²SCAN with spin–orbit coupling", "program": "dft", "known_error": "In our tests on 11 semiconductors with no atom heavier than tellurium, r²SCAN's split-off energies were typically 5% under the measured ones (in Carrier and Wei, arXiv:cond-mat/0403409), while its gaps are usually too narrow, and its spin splittings have had only one test against measurement (Sakano et al., arXiv:1205.3005)."}, "notes": ["The bands, and so the gap, were made self-consistent with spin–orbit coupling, with no atom moved.", "The crystal has an inversion, which with time reversal keeps every level twofold, so no band's spins are split.", "Coordinates of k are in the reciprocal axes of the conventional cell.", "The remaining notes are on the crystal's structure and ground state.", "The gap in r²SCAN+rVV10 is typically 20 to 30% too narrow, by our tests."], "structure": {"cell": {"a": 6.514, "b": 11.284, "c": 7.176, "beta": 107.17}, "sites": [["Cd", "4g", 0, 0.1677, 0], ["P", "4i", 0.4472, 0, 0.835], ["Se", "4i", 0.26, 0, 0.256], ["Se", "8j", 0.244, 0.3392, 0.2596]], "relaxed_in": "r²SCAN+rVV10", "starting_structure": "a calculated one from the Alexandria database"}, "values": {"r²SCAN_gap_without_the_coupling_eV": 1.59, "r²SCAN_gap_with_the_coupling_eV": 1.58, "valence_top_at": "near k = (0.33, 1, −0.37)", "conduction_bottom_at": "Γ", "valence_spin_splitting_meV": 0, "valence_spin_splitting_coefficient_α_eV_Å": 0, "conduction_spin_splitting_meV": 0, "conduction_spin_splitting_coefficient_α_eV_Å": 0}, "measured": ["Measured on Cd2P2Se6 (rhombohedral, R-3): band gap 2.28 eV."], "ground_state": {"method": "r²SCAN+rVV10", "program": "dft", "energy_above_hull_meV_per_atom": 0, "magnetic_order": "none"}, "notes_on_the_results": {"notes": ["Without the coupling, neither edge is a threefold level that lies clear of the other bands, so no split-off energy is given."]}, "run_times": {"this_property": ["r²SCAN single point, 2 runs (10 atoms): 6 s (36 k-points) and 28 s (160 k-points) on 4 vCPUs (Intel Xeon).", "r²SCAN single point with band energies (10 atoms, 36 k-points, bands at 109 k-points): 5 s on 16 vCPUs (AMD EPYC).", "r²SCAN single point with band energies, 2 runs (10 atoms, 36 k-points): 15 s (bands at 20 k-points) and 17 s (bands at 31 k-points) on 4 vCPUs (Intel Xeon).", "r²SCAN+SOC single point with band energies (10 atoms, 36 k-points, with a search for the band edges over many further k-points): 19 s on 16 vCPUs (Intel Xeon).", "Together these used 11 vCPU-minutes."]}}